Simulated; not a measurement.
{"formula": "NiAu2Sn2", "space_group": "I4_1/amd", "property": "optical response and colour of a metal", "method": {"name": "r²SCAN", "program": "dft", "known_error": "In our tests on 21 metals, its reflectance near 633 nm missed the measured one by 4 percentage points in the median, but by 19 to 28 in copper, TiN and AuAl₂, and in an earlier test by 38 in VN."}, "notes": ["The spectrum is that of independent particles, without local fields or spin–orbit coupling. The free electrons' damping isn't calculated, but taken as 0.1 eV. The transitions between bands are smeared by 0.1 eV, and their lifetimes, which would smooth peaks and dips, are left out.", "A reflectance is a flat surface's at normal incidence, and the colour is that of its mirror reflection in daylight. They and ε are means over polarisations. The film is free-standing and has that mean ε, and the sunlight is AM1.5G. The sphere is far smaller than the wavelength, and a value for a range is a mean over photon energy. The dip is the lowest clear local minimum from 390 to 750 nm, and its place is only rough.", "r²SCAN puts the filled d bands of Au too high, so any transitions from them begin too low, in a true metal by some tenths of an eV.", "The lowest plasmon is taken as the first energy at which ε₁ rises through zero with an ε₂ under 2, or under 5 if that zero is sharp. The strongest peak of energy loss can lie far higher. Over 8 eV ε₁ often grazes zero, so the plasmon can be many eV wide, and another zero could have counted. Its energy hasn't been tested against measurement."], "values": {"unscreened_plasma_energy_of_free_electrons_eV": 6.28, "least_unscreened_plasma_energy_over_polarisations_eV": 5.16, "polarisation_of_plasmon_and_onset": "across c", "lowest_plasmon_eV": 12.58, "interband_onset_eV": null, "reflectance_percent": {"450 nm": 56, "550 nm": 64, "633 nm": 70, "650 nm": 70}, "permittivity_at_633_nm": {"ε1": -13, "ε2": 17}, "dip_in_reflectance": {"wavelength_nm": 430, "reflectance_percent": 54}, "interband_ε2": {"0.5 eV": 92, "0.75 eV": 62, "1 eV": 42, "1.25 eV": 28, "1.5 eV": 24, "2 eV": 16, "3 eV": 13, "5 eV": 5.8}, "plasmonic_quality_−ε1/ε2_at_633_nm": 0.78, "colour_CIELAB": {"L*": 84, "a*": 1, "b*": 7, "C*": 7}, "sunlight_absorbed_by_an_opaque_piece_percent": 28, "daylight_through_a_10_nm_film_percent": 26, "width_of_hyperbolic_range_eV": 0.0, "absorption_of_a_small_sphere_in_water_um2_per_um3": {"400 to 700 nm": 17, "700 to 1350 nm": 3.2}, "mean_interband_ε2_from_800_to_2500_nm": 47}, "structure": {"origin_choice": 2, "cell": {"a": 4.129, "c": 22.568}, "sites": [["Ni", "4a", 0, 0.75, 0.125], ["Au", "8e", 0, 0.25, 0.2034], ["Sn", "8e", 0, 0.25, 0.0625]], "relaxed_in": "r²SCAN", "starting_structure": "a calculated one from the Alexandria database"}, "ground_state": {"method": "r²SCAN", "program": "dft", "energy_above_hull_meV_per_atom": 108, "magnetic_order": "none"}, "notes_on_the_results": {"notes": ["The free electrons' plasma energy is 6.28 eV (6.8 across c and 5.2 along c). The plasmon is given for light polarised across c, where the crystal conducts best. With the transitions between bands, the lowest plasmon lies at 12.58 eV, where that polarisation's ε₁ rises through zero and ε₂, with the free electrons' part, is 1.5.", "For light polarised across c, the ε₂ of the transitions between bands is already over 1 at 0.3 eV, the lowest energy that is looked at, so no onset is given. A clear window, in which it stays under 1 just above the plasmon, is looked for only where the plasmon lies under 5 eV.", "At 633 nm, depending on the polarisation, it reflects 72% across c and 64% along c, a contrast of 8 points.", "The absorption of a small sphere of it in water has no strong, clear peak between 0.5 and 5 eV, but rises to 92 μm² per μm³ by 5 eV. The sphere's plasmon needs ε₁ near −3.5 and a small ε₂."]}, "run_times": {"this_property": ["r²SCAN single point with independent-particle optics (10 atoms, 324 k-points, 162-point k-mesh for the optics, 153 bands, k·p interpolation between the k-points): 3.2 min on 4 vCPUs (Intel Xeon)."]}}